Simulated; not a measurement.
{"formula": "AgTiS2", "space_group": "P6_3/mmc", "property": "relaxed structure and formation energy", "method": {"name": "r²SCAN", "program": "dft", "known_error": "On compounds other than oxides and halides in our tests, it missed measured formation enthalpies by 0.06 eV per atom and volumes by 1.6% on average. Its competing phases and elements may have used any of our builds. Put on one zero, their energies agreed within 0.13 meV per atom in nine of ten, but about one magnetic run in fifty ended in another state."}, "notes": ["A learned potential took the relaxation's first steps, and DFT finished it. No distortion of lower symmetry was looked for, except any that an order of spins or orbitals brings, so the crystal may be unstable against one.", "The hull is built from a list of measured and predicted phases of these elements, in the same method. Most of those were relaxed by a learned potential and then loosely by DFT, which in a few left the potential's cell as it was.", "In our tests the cohesive energies of 22 transition metals missed by 0.4 eV per atom on average, and a compound carries its elements' errors in proportion.", "The states at the Fermi level are averaged over about 0.1 eV.", "The formation energy is relative to fcc Ag, ω-Ti (lower in r²SCAN than its usual form) and orthorhombic S₈.", "Our list of phases has no other structure of this formula, so none was compared."], "structure": {"cell": {"a": 3.4, "c": 15.382}, "sites": [["Ag", "2c", "1/3", "2/3", 0.25], ["Ti", "2a", 0, 0, 0], ["S", "4f", "1/3", "2/3", 0.0936]], "relaxed_in": "r²SCAN", "before_relaxation": {"source": "a calculated one from the Alexandria database", "space_group": "P6_3/mmc", "cell": {"a": 3.396, "c": 15.532}, "sites": [["Ag", "2c", "1/3", "2/3", 0.25], ["Ti", "2a", 0, 0, 0], ["S", "4f", "1/3", "2/3", 0.0935]]}}, "values": {"formation_energy_eV_per_atom": -1.059, "energy_above_hull_meV_per_atom": 68, "cohesive_energy_eV_per_atom": 4.42, "band_gap_eV": 0.0, "states_at_fermi_level_per_eV_per_atom": 0.42, "unenhanced_sommerfeld_coefficient_mJ_per_K2_per_mol_of_atoms": 0.98, "density_g_per_cm3": 4.74, "volume_Å3_per_atom": 19.25, "magnetic_order": "none", "dimensions_of_bonding": 3, "is_polar": false, "nearest_neighbours_Å": {"Ag–S": 2.41, "Ti–S": 2.43}, "neighbours": {"Ag": "2 S at 2.41 Å (180° apart)", "Ti": "6 S at 2.43 Å and 6 Ti at 3.40 Å [TiS₆ octahedron]", "S": "1 Ag at 2.41 Å and 3 Ti at 2.43 Å"}, "shortest_distances_of_other_pairs_Å": {"Ag–Ag": 3.4}, "lowest_mixture_of_other_formulas": [{"formula": "AgTi4S8", "space_group": "C2/m", "share_of_atoms": 0.812, "formation_energy_eV_per_atom": -1.387, "structure_is_by_analogy": true}, {"formula": "Ag", "share_of_atoms": 0.188}], "energy_above_that_mixture_meV_per_atom": 68}, "notes_on_the_results": {"notes": ["Through its 6 S, Ti shares edges with 6 Ti. That count leaves out Ag.", "No lower state came from starting with parallel or opposed spins. The first, coarse run had moments, which died in the relaxation."]}, "run_times": {"relaxation_and_ground_state": ["The learned potential PET-MAD, first guess at the structure, which DFT may not use (8 atoms): 13 s on 4 vCPUs (AMD EPYC).", "r²SCAN single point, 8 runs (8 atoms): from 7 s (300 k-points, light settings) to 14 s (900 k-points) on 4 vCPUs, summing to 82 s.", "r²SCAN single point, 3 runs (spin-polarised, light settings): from 10 s (16 atoms, 150 k-points) to 35 s (32 atoms, 108 k-points) on 16 vCPUs (AMD EPYC), summing to 56 s.", "r²SCAN relaxation, 3 runs (8 atoms): from 8 s to 10 s (both of those: 363 k-points, spin-polarised, 5 steps) on 16 vCPUs (AMD EPYC), summing to 27 s.", "r²SCAN single point with band energies (8 atoms, 432 k-points, bands at 144 k-points): 17 s on 4 vCPUs (Intel Xeon).", "Together these used 30 vCPU-minutes."]}}